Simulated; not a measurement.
{"formula": "Be", "space_group": "P6_3/mmc", "property": "relaxed structure and ground state", "method": {"name": "PBE+D3", "program": "dft", "in_general": "The crystal is relaxed with density functional theory in a plane-wave PAW code, using PBE+D3, with spin. That is PBE, a GGA functional, with the D3(BJ) correction for dispersion forces. DFT starts from a learned potential's guess (PET-MAD or PET-OMat) where that lies near the starting structure, and from the starting structure too where the guess goes far. A few collinear magnetic orders are tried wherever a moment survives, and the relaxation keeps the starting symmetry unless such an order lowers it. All this is at 0 K, for perfectly ordered crystals, without zero-point energy, spin–orbit coupling or a Hubbard U."}, "values": {"volume_Å3_per_atom": 7.43, "density_g_per_cm3": 2.01, "formation_energy_eV_per_atom": 0.0, "band_gap_eV": 0.0, "magnetic_order": "none"}, "structure": {"cell": {"a": 2.216, "c": 3.495}, "sites": [["Be", "2c", "1/3", "2/3", 0.25]], "relaxed_in": "PBE+D3", "starting_structure": "a measured one from the Crystallography Open Database", "before_relaxation": {"space_group": "P6_3/mmc", "cell": {"a": 2.285, "c": 3.584}, "sites": [["Be", "2c", "1/3", "2/3", 0.25]]}}, "measured": ["Measured at an unlisted temperature: a = 2.285 Å and c = 3.584 Å (Acta Crystallographica, Section B 40, 169, 1984; COD 9017314). The relaxed volume is 8.3% smaller."], "notes_on_the_results": {"notes": ["Relaxed Be: space group P6_3/mmc, 2 atoms in the primitive cell, 7.43 Å³ per atom, 2.01 g/cm³", "Neighbours: Be has 12 Be (6 at 2.17 and 6 at 2.22 Å) [anticuboctahedron].", "Formation energy: 0.000 eV per atom, from hcp Be (space group P6_3/mmc).", "Magnetism: no moments survive from a start with parallel spins.", "Band gap (PBE+D3): none, so it is a metal. The density of states at the Fermi level, averaged over about 0.1 eV, is 0.06 per eV per atom."]}, "run_times": {"this_calculation": ["PBE+D3 single point (2 atoms, 700 k-points, spin-polarised): 1 s on 4 vCPUs (AMD EPYC).", "PBE+D3 relaxation, 2 runs (2 atoms): 6 s (6,776 k-points, 6 steps) and 9 s (17,100 k-points, 5 steps) on 4 vCPUs (AMD EPYC).", "PBE+D3 single point with band energies (2 atoms, 3,564 k-points, bands at 874 k-points): 1 s on 4 vCPUs (AMD EPYC).", "s-dftd3, D3 dispersion energies at several volumes (2 atoms): 1 s on 4 vCPUs (AMD EPYC).", "Together these used 72 vCPU-seconds."]}}